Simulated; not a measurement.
{"material": "Pnma GeSe(100) on P2/c ZnWO₄(010)", "family": "junctions of semiconductors and insulators", "design": {"substrate": "ZnWO4", "film": "GeSe", "fit": 1}, "method": "One abrupt interface between two stoichiometric slabs in vacuum, at 0 K, with the film strained to the substrate. Indices are on the axes of each space group's standard setting. Each crystal was relaxed beforehand in r²SCAN+rVV10 in VASP. The learned potential PET-MAD ranked its faces and endings, and with D3 chose the arrangement, and but for magnetic metals and some other magnets set the film's thinning and inner displacements and each slab's far face, which DFT holds as they are. r²SCAN+rVV10 in our DFT code (PAW, 480 eV, dipole correction) relaxed up to 6 Å on each side of the interface, and the same atoms of each slab alone, for up to three pairs of endings. The values are those of the pair with the highest work of separation less the cost of its two cuts, which is the potential's less what the bare slabs gain in DFT. Band edges are those of the unstrained bulk crystals in HSE06, plus any spin–orbit shift from r²SCAN in VASP, lined up by the atoms' potentials in each slab's middle, and followed to the interface along any field there.", "check_against_measurements": {"summary": "The valence offsets were compared with published measurements on 103 pairs, whatever face was measured, and the conduction offsets on 40, many of them derived from measured gaps. They were 0.91 and 0.93 eV off (root mean square). Half of the valence offsets were within 0.38 eV, but 19 missed by over 1 eV, and the worst by 3.9 eV. Sorted afterwards, those with a face that is said to be made neutral by a partly filled plane, or with a warning of a field, did no better than predicting no change, and those with a gap of over 6 eV were about 1.2 eV off. The work and the dipole are unchecked. About a fifth of the library was added after this comparison: most of its magnets, ordered alloys and semimetals, every crystal of over 24 atoms, and those with Pr, Nd or a noble gas.", "properties": {"valence offset": {"bar": "missed, with a mean error in a change of 0.92 eV, against a bar of 0.35 and 1.76 for predicting no change", "least_change_taken_as_resolved": "0.95 eV"}, "conduction offset": {"bar": "missed, with a mean error in a change of 0.70 eV, against a bar of 0.35 and 1.42 for predicting no change", "least_change_taken_as_resolved": "0.95 eV"}}}, "warnings": ["Nothing tests how far the two crystals would react in time, or whether this interface could be grown. Other faces, endings or oxygen contents can give very different values."], "caution": "Some of these results are doubtful; see the notes after them.", "substrate": {"formula": "ZnWO4", "space_group": "P2/c", "lattice_lengths_A": [4.661, 5.689, 4.908], "face": "(010)", "cells_in_the_ending": 1, "outer_planes_before_relaxing": "O₂, Zn at 0.3 Å, W at 1.1 Å, O₂ at 1.6 Å", "on_the_relaxed_bare_face": "each element's outermost atom lies at a depth of 0.0 Å for O, 0.5 Å for Zn and 1.1 Å for W", "hse06_gap_eV": 4.35, "r2scan_rvv10_gap_without_spin_orbit_coupling_eV": 3.26, "spin_orbit_coupling_included": true, "bare_ionisation_energy_eV": 8.18, "bare_electron_affinity_eV": 3.83}, "film": {"formula": "GeSe", "space_group": "Pnma", "lattice_lengths_A": [10.904, 3.785, 4.571], "face": "(100)", "cells_in_the_ending": 1, "outer_planes_before_relaxing": "GeSe, GeSe at 2.6 Å", "on_the_relaxed_bare_face": "each element's outermost atom lies at a depth of 0.0 Å for Ge and 0.2 Å for Se", "note": "The lattice lengths are the unstrained crystal's, and the bare levels the strained film's.", "hse06_gap_eV": 1.33, "r2scan_rvv10_gap_without_spin_orbit_coupling_eV": 1.04, "spin_orbit_coupling_included": true, "bare_ionisation_energy_eV": 4.97, "bare_electron_affinity_eV": 3.64}, "fit": "4 cells of GeSe(100) on 3 of ZnWO₄(010), with [001] along [100], in 68.6 Å² and 224 atoms; the film is strained by +2.0% and −2.8% in the plane and +0.3% along its normal", "values": {"valence_offset_eV": 3.1, "conduction_offset_eV": 0.09, "work_of_separation_J_per_m2": 0.36, "shortest_distance_across_A": 2.9, "interface_dipole_eV": -0.11, "alignment": "between types I and II, as the two conduction edges are nearly level"}, "standard_errors": {}, "definitions": {"valence_offset_eV": "The film's valence edge less the substrate's.", "conduction_offset_eV": "The film's conduction edge less the substrate's.", "work_of_separation_J_per_m2": "The energy to part the interface into two relaxed slabs, with the film still strained.", "shortest_distance_across_A": "The shortest distance between an atom of the substrate and one of the film.", "interface_dipole_eV": "How far joining raises the film's levels against the substrate's, from where a common vacuum level puts them."}, "search": ["the learned potential PET-MAD, with D3's dispersion, relaxed 32 placings, and has a work of separation of 0.37 J/m² for this one", "ZnWO₄ ends, before relaxing and in one cell of its face, in O₂, Zn at 0.3 Å, W at 1.1 Å, O₂ at 1.6 Å", "GeSe ends, before relaxing and in one cell of its face, in GeSe, GeSe at 2.6 Å"], "other_endings": [], "bonding": "shortest distance across 2.90 Å (Ge–O, the film's atom first); contacts within 1.17 times their covalent radii and 0.7 Å of both atoms' shortest: none", "structure": {"cell_A": [[4.661, 0.0, 0.0], [0.123, 14.724, 0.0], [0.0, 0.0, 64.0]], "symbols": "O O Zn W O O O O W Zn O O O O Zn W O O O O W Zn O O O O Zn W O O O O W Zn O O O O Zn W O O O O W Zn O O O O Zn W O O O O W Zn O O O O Zn W O O O O W Zn O O O O Zn W O O O O W Zn O O O O Zn W O O O O W Zn O O O O Zn W O O O O W Zn O O O O Zn W O O O O W Zn O O O O Zn W O O O O W Zn O O O O Zn W O O O O W Zn O O Ge Se Se Ge Ge Se Se Ge Ge Se Se Ge Ge Se Se Ge Ge Se Se Ge Ge Se Se Ge Ge Se Se Ge Ge Se Se Ge Ge Se Se Ge Ge Se Se Ge Ge Se Se Ge Ge Se Se Ge Ge Se Se Ge Ge Se Se Ge Ge Se Se Ge Ge Se Se Ge Ge Se Se Ge Ge Se Se Ge Ge Se Se Ge Ge Se Se Ge", "substrate_atoms": 144, "positions_from_the_learned_potential_A": [[1.23, 4.59, 7.55], [3.48, 2.78, 7.55], [4.67, 1.24, 8.09], [2.36, 3.69, 8.6], [1.31, 2.19, 9.13], [3.36, 0.28, 9.13], [3.37, 2.75, 10.3], [1.35, 4.62, 10.3], [2.34, 1.23, 10.77], [4.69, 3.68, 11.52], [3.53, 0.47, 11.87], [1.15, 1.98, 11.87], [1.17, 4.43, 13.25], [3.55, 2.93, 13.25], [0.01, 1.23, 13.57], [2.36, 3.68, 14.36], [1.33, 2.14, 14.8], [3.35, 0.32, 14.8], [3.37, 2.77, 16.0], [1.35, 4.59, 16.0], [2.34, 1.23, 16.44], [4.69, 3.68, 17.23], [3.53, 0.48, 17.55], [1.15, 1.98, 17.55], [1.17, 4.43, 18.94], [3.55, 2.93, 18.94], [0.01, 1.23, 19.26], [2.36, 3.68, 20.05], [1.33, 2.14, 20.49], [3.35, 0.32, 20.49], [3.37, 2.77, 21.69], [1.35, 4.59, 21.69], [2.34, 1.23, 22.13], [4.69, 3.68, 22.92], [3.53, 0.48, 23.24], [1.15, 1.98, 23.24], [1.17, 4.43, 24.63], [3.55, 2.93, 24.63], [4.67, 1.23, 24.93], [2.36, 3.68, 25.72], [1.33, 2.15, 26.19], [3.34, 0.3, 26.19], [3.38, 2.72, 27.38], [1.34, 4.63, 27.37], [2.34, 1.22, 27.87], [0.03, 3.68, 28.42], [3.45, 0.31, 28.94], [1.2, 2.1, 28.93], [1.27, 9.5, 7.55], [3.52, 7.69, 7.55], [4.71, 6.14, 8.09], [2.4, 8.59, 8.6], [1.35, 7.09, 9.13], [3.4, 5.18, 9.13], [3.41, 7.66, 10.3], [1.39, 9.52, 10.3], [2.38, 6.14, 10.77], [4.73, 8.59, 11.52], [3.57, 5.38, 11.87], [1.19, 6.89, 11.87], [1.21, 9.34, 13.25], [3.59, 7.84, 13.25], [0.05, 6.14, 13.57], [2.4, 8.59, 14.36], [1.38, 7.05, 14.8], [3.39, 5.22, 14.8], [3.41, 7.68, 16.0], [1.4, 9.5, 16.0], [2.38, 6.14, 16.44], [0.07, 8.59, 17.23], [3.57, 5.38, 17.55], [1.19, 6.89, 17.55], [1.21, 9.34, 18.94], [3.59, 7.84, 18.94], [0.05, 6.14, 19.26], [2.4, 8.59, 20.05], [1.38, 7.05, 20.49], [3.39, 5.22, 20.49], [3.41, 7.68, 21.69], [1.4, 9.5, 21.69], [2.38, 6.14, 22.13], [0.07, 8.59, 22.92], [3.57, 5.38, 23.24], [1.19, 6.89, 23.24], [1.21, 9.34, 24.63], [3.6, 7.84, 24.63], [4.71, 6.14, 24.93], [2.4, 8.59, 25.72], [1.38, 7.06, 26.18], [3.39, 5.21, 26.19], [3.44, 7.64, 27.38], [1.38, 9.54, 27.38], [2.39, 6.14, 27.86], [4.73, 8.59, 28.46], [3.5, 5.25, 28.94], [1.26, 7.03, 28.92], [1.31, 14.4, 7.55], [3.56, 12.6, 7.55], [4.75, 11.05, 8.09], [2.44, 13.5, 8.6], [1.4, 12.0, 9.13], [3.44, 10.09, 9.13], [3.45, 12.57, 10.3], [1.43, 14.43, 10.3], [2.42, 11.04, 10.77], [4.77, 13.5, 11.52], [3.61, 10.29, 11.87], [1.23, 11.8, 11.87], [1.25, 14.25, 13.25], [3.63, 12.75, 13.25], [0.09, 11.04, 13.57], [2.44, 13.5, 14.36], [1.42, 11.95, 14.8], [3.43, 10.13, 14.8], [3.45, 12.59, 16.0], [1.44, 14.41, 16.0], [2.42, 11.04, 16.44], [0.11, 13.5, 17.23], [3.61, 10.29, 17.55], [1.23, 11.79, 17.55], [1.25, 14.25, 18.94], [3.63, 12.75, 18.94], [0.09, 11.04, 19.26], [2.44, 13.5, 20.05], [1.42, 11.95, 20.49], [3.43, 10.13, 20.49], [3.45, 12.59, 21.69], [1.44, 14.41, 21.69], [2.42, 11.04, 22.13], [0.11, 13.5, 22.92], [3.61, 10.29, 23.24], [1.23, 11.79, 23.24], [1.25, 14.25, 24.62], [3.63, 12.75, 24.62], [4.75, 11.04, 24.93], [2.45, 13.5, 25.72], [1.42, 11.97, 26.19], [3.43, 10.12, 26.19], [3.48, 12.55, 27.37], [1.41, 14.44, 27.37], [2.43, 11.05, 27.86], [0.12, 13.49, 28.44], [3.55, 10.17, 28.95], [1.32, 11.94, 28.93], [4.56, 4.83, 56.45], [1.62, 2.98, 56.22], [3.98, 4.82, 53.97], [2.23, 2.99, 53.74], [1.13, 4.84, 50.93], [4.06, 3.0, 50.65], [1.74, 4.85, 48.43], [3.45, 3.0, 48.15], [4.57, 4.83, 45.46], [1.61, 2.99, 45.18], [3.96, 4.83, 42.96], [2.23, 2.99, 42.68], [1.13, 4.84, 40.0], [4.06, 3.0, 39.72], [1.74, 4.85, 37.49], [3.45, 3.0, 37.22], [4.66, 4.85, 34.48], [1.69, 2.97, 34.26], [4.07, 4.81, 32.01], [2.28, 3.03, 31.79], [4.6, 8.51, 56.45], [1.65, 6.66, 56.22], [4.01, 8.5, 53.97], [2.26, 6.67, 53.74], [1.16, 8.52, 50.93], [4.09, 6.69, 50.65], [1.77, 8.53, 48.43], [3.48, 6.68, 48.15], [4.6, 8.51, 45.46], [1.64, 6.67, 45.18], [3.99, 8.51, 42.96], [2.26, 6.67, 42.68], [1.16, 8.52, 40.0], [4.09, 6.69, 39.72], [1.77, 8.53, 37.49], [3.48, 6.68, 37.22], [4.67, 8.54, 34.31], [1.74, 6.69, 34.24], [4.06, 8.48, 31.8], [2.3, 6.61, 31.74], [4.63, 12.19, 56.45], [1.68, 10.34, 56.22], [4.04, 12.19, 53.97], [2.29, 10.36, 53.74], [1.19, 12.2, 50.93], [4.12, 10.37, 50.65], [1.8, 12.21, 48.43], [3.51, 10.37, 48.15], [4.63, 12.19, 45.46], [1.68, 10.35, 45.18], [4.02, 12.19, 42.96], [2.29, 10.35, 42.68], [1.19, 12.2, 40.0], [4.12, 10.37, 39.72], [1.8, 12.21, 37.49], [3.51, 10.37, 37.22], [4.67, 12.2, 34.27], [1.76, 10.36, 34.11], [4.05, 12.21, 31.77], [2.33, 10.34, 31.59], [4.53, 1.15, 56.45], [1.71, 14.02, 56.22], [3.95, 1.14, 53.97], [2.33, 14.04, 53.74], [1.1, 1.16, 50.93], [4.15, 14.05, 50.65], [1.71, 1.17, 48.43], [3.54, 14.05, 48.15], [4.54, 1.15, 45.46], [1.71, 14.03, 45.18], [3.93, 1.15, 42.96], [2.32, 14.03, 42.68], [1.1, 1.16, 40.0], [4.15, 14.05, 39.72], [1.71, 1.17, 37.49], [3.54, 14.05, 37.22], [4.59, 1.14, 34.42], [1.77, 14.02, 34.13], [3.99, 1.17, 31.94], [2.35, 14.1, 31.65]], "relaxed_positions_A": [[1.23, 4.59, 7.55], [3.48, 2.78, 7.55], [4.67, 1.24, 8.09], [2.36, 3.69, 8.6], [1.31, 2.19, 9.13], [3.36, 0.28, 9.13], [3.37, 2.75, 10.3], [1.35, 4.62, 10.3], [2.34, 1.23, 10.77], [4.69, 3.68, 11.52], [3.53, 0.47, 11.87], [1.15, 1.98, 11.87], [1.17, 4.43, 13.25], [3.55, 2.93, 13.25], [0.01, 1.23, 13.57], [2.36, 3.68, 14.36], [1.33, 2.14, 14.8], [3.35, 0.32, 14.8], [3.37, 2.77, 16.0], [1.35, 4.59, 16.0], [2.34, 1.23, 16.44], [4.69, 3.68, 17.23], [3.53, 0.48, 17.55], [1.15, 1.98, 17.55], [1.17, 4.43, 18.94], [3.55, 2.93, 18.94], [0.01, 1.23, 19.26], [2.36, 3.68, 20.05], [1.33, 2.14, 20.49], [3.35, 0.32, 20.49], [3.37, 2.77, 21.69], [1.35, 4.59, 21.69], [2.34, 1.23, 22.13], [4.69, 3.68, 22.92], [3.53, 0.48, 23.24], [1.15, 1.98, 23.24], [1.17, 4.43, 24.62], [3.55, 2.93, 24.63], [4.67, 1.22, 24.96], [2.36, 3.68, 25.73], [1.33, 2.15, 26.19], [3.33, 0.31, 26.18], [3.37, 2.73, 27.38], [1.33, 4.63, 27.37], [2.32, 1.22, 27.87], [0.02, 3.69, 28.45], [3.45, 0.33, 28.93], [1.19, 2.1, 28.93], [1.27, 9.5, 7.55], [3.52, 7.69, 7.55], [4.71, 6.14, 8.09], [2.4, 8.59, 8.6], [1.35, 7.09, 9.13], [3.4, 5.18, 9.13], [3.41, 7.66, 10.3], [1.39, 9.52, 10.3], [2.38, 6.14, 10.77], [4.73, 8.59, 11.52], [3.57, 5.38, 11.87], [1.19, 6.89, 11.87], [1.21, 9.34, 13.25], [3.59, 7.84, 13.25], [0.05, 6.14, 13.57], [2.4, 8.59, 14.36], [1.38, 7.05, 14.8], [3.39, 5.22, 14.8], [3.41, 7.68, 16.0], [1.4, 9.5, 16.0], [2.38, 6.14, 16.44], [0.07, 8.59, 17.23], [3.57, 5.38, 17.55], [1.19, 6.89, 17.55], [1.21, 9.34, 18.94], [3.59, 7.84, 18.94], [0.05, 6.14, 19.26], [2.4, 8.59, 20.05], [1.38, 7.05, 20.49], [3.39, 5.22, 20.49], [3.41, 7.68, 21.69], [1.4, 9.5, 21.69], [2.38, 6.14, 22.13], [0.07, 8.59, 22.92], [3.57, 5.38, 23.24], [1.19, 6.89, 23.24], [1.21, 9.34, 24.63], [3.59, 7.84, 24.63], [4.71, 6.13, 24.96], [2.4, 8.59, 25.74], [1.38, 7.05, 26.18], [3.39, 5.21, 26.18], [3.43, 7.65, 27.38], [1.36, 9.53, 27.39], [2.38, 6.14, 27.86], [4.72, 8.59, 28.53], [3.49, 5.25, 28.93], [1.25, 7.01, 28.93], [1.31, 14.4, 7.55], [3.56, 12.6, 7.55], [4.75, 11.05, 8.09], [2.44, 13.5, 8.6], [1.4, 12.0, 9.13], [3.44, 10.09, 9.13], [3.45, 12.57, 10.3], [1.43, 14.43, 10.3], [2.42, 11.04, 10.77], [4.77, 13.5, 11.52], [3.61, 10.29, 11.87], [1.23, 11.8, 11.87], [1.25, 14.25, 13.25], [3.63, 12.75, 13.25], [0.09, 11.04, 13.57], [2.44, 13.5, 14.36], [1.42, 11.95, 14.8], [3.43, 10.13, 14.8], [3.45, 12.59, 16.0], [1.44, 14.41, 16.0], [2.42, 11.04, 16.44], [0.11, 13.5, 17.23], [3.61, 10.29, 17.55], [1.23, 11.79, 17.55], [1.25, 14.25, 18.94], [3.63, 12.75, 18.94], [0.09, 11.04, 19.26], [2.44, 13.5, 20.05], [1.42, 11.95, 20.49], [3.43, 10.13, 20.49], [3.45, 12.59, 21.69], [1.44, 14.41, 21.69], [2.42, 11.04, 22.13], [0.11, 13.5, 22.92], [3.61, 10.29, 23.24], [1.23, 11.79, 23.24], [1.25, 14.25, 24.62], [3.63, 12.75, 24.62], [4.75, 11.04, 24.96], [2.44, 13.5, 25.72], [1.41, 11.96, 26.18], [3.42, 10.12, 26.19], [3.47, 12.56, 27.36], [1.4, 14.44, 27.37], [2.41, 11.05, 27.86], [0.1, 13.49, 28.48], [3.55, 10.19, 28.93], [1.3, 11.94, 28.93], [4.65, 4.84, 56.35], [1.71, 2.99, 56.13], [4.07, 4.83, 53.88], [2.32, 3.0, 53.65], [1.22, 4.85, 50.84], [4.14, 3.01, 50.56], [1.83, 4.85, 48.33], [3.53, 3.01, 48.06], [4.66, 4.84, 45.37], [1.7, 2.99, 45.09], [4.05, 4.84, 42.87], [2.31, 3.0, 42.59], [1.22, 4.85, 39.9], [4.14, 3.01, 39.63], [1.83, 4.85, 37.4], [3.53, 3.01, 37.12], [4.71, 4.85, 34.47], [1.72, 2.97, 34.22], [4.11, 4.81, 32.0], [2.32, 3.04, 31.75], [4.68, 8.52, 56.35], [1.74, 6.67, 56.13], [4.1, 8.51, 53.88], [2.35, 6.68, 53.65], [1.25, 8.53, 50.84], [4.17, 6.69, 50.56], [1.86, 8.54, 48.33], [3.56, 6.69, 48.06], [4.69, 8.52, 45.37], [1.73, 6.68, 45.09], [4.08, 8.52, 42.87], [2.35, 6.68, 42.59], [1.25, 8.53, 39.9], [4.17, 6.69, 39.63], [1.86, 8.54, 37.4], [3.56, 6.69, 37.12], [4.7, 8.53, 34.24], [1.78, 6.7, 34.2], [4.08, 8.48, 31.7], [2.34, 6.6, 31.72], [4.71, 12.2, 56.35], [1.77, 10.35, 56.13], [4.13, 12.19, 53.88], [2.38, 10.36, 53.65], [1.28, 12.21, 50.84], [4.2, 10.37, 50.56], [1.89, 12.22, 48.33], [3.6, 10.37, 48.06], [4.72, 12.2, 45.37], [1.76, 10.36, 45.09], [4.11, 12.2, 42.87], [2.38, 10.36, 42.59], [1.28, 12.21, 39.9], [4.2, 10.37, 39.63], [1.89, 12.22, 37.4], [3.6, 10.37, 37.12], [4.68, 12.19, 34.23], [1.77, 10.36, 34.06], [4.05, 12.23, 31.72], [2.34, 10.34, 31.56], [4.62, 1.16, 56.35], [1.8, 14.03, 56.13], [4.03, 1.15, 53.88], [2.41, 14.04, 53.65], [1.18, 1.17, 50.84], [4.23, 14.06, 50.56], [1.8, 1.17, 48.33], [3.63, 14.05, 48.06], [4.63, 1.16, 45.37], [1.79, 14.04, 45.09], [4.02, 1.15, 42.87], [2.41, 14.04, 42.59], [1.18, 1.17, 39.9], [4.23, 14.06, 39.63], [1.8, 1.17, 37.4], [3.63, 14.05, 37.12], [4.61, 1.14, 34.41], [1.78, 14.01, 34.1], [4.0, 1.17, 31.93], [2.35, 14.11, 31.63]], "largest_force_eV_per_A": 0.048}, "notes_on_the_results": {"warnings": ["The calculated cell of GeSe differs in shape from its measured one by over 5%, so the fit and the strains may not be the real crystal's."]}, "run_times": ["structure search with the learned potential PET-MAD and D3 (224 atoms): 380 s on 16 vCPUs (AMD EPYC).", "r²SCAN+rVV10 potentials and edges of a bulk crystal in our DFT code, 2 runs (8 to 12 atoms): 7 to 11 s each on 16 vCPUs (AMD EPYC, Intel Xeon).", "HSE06 band edges of a bulk crystal in our DFT code, 2 runs (8 to 12 atoms): 9 to 10 s each on 16 vCPUs (AMD EPYC).", "r²SCAN+rVV10 relaxation of a slab in our DFT code, 3 runs (80 to 224 atoms): 163 to 1,362 s each on 16 vCPUs (Intel Xeon).", "r²SCAN+rVV10 single point of a slab in our DFT code (224 atoms): 376 s on 60 vCPUs (Intel Xeon).", "r²SCAN+rVV10 single point of a slab in our DFT code, 2 runs (80 to 144 atoms): 108 to 123 s each on 16 vCPUs (AMD EPYC, Intel Xeon)."]}